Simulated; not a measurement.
{"layers_of": "cod", "formula": "C8H12", "series": "Only the coverage changes.", "abbreviations": {"cod": "1,5-cyclooctadiene, C8H12"}, "face": "Rh(211)", "about": "Part of a network of reactions for the thermal atomic layer deposition of Rh on itself. The slab was cut from the crystal at rev-vdW-DF2's lattice (a = 3.811 Å), and is 8.4 Å thick, with its lowest 50% of atoms held. It has (111) terraces three atoms wide, between (100) steps. In rev-vdW-DF2's tests of this slab with Cl, CO and an adatom, a finer k-mesh than the energies' moved an energy of adsorption by up to 0.02 eV (1.3%), a wider cell (where the site was the same) by 0.006 eV (0.4%), and more held layers by 0.03 eV (1.7%), where the percentages are of those energies' mean size. The clean slab has no moment in rev-vdW-DF2, but r²SCAN+rVV10 has a magnetic state that is 2 meV an atom lower, which isn't used.", "method": "Plane-wave PAW DFT in our DFT code. rev-vdW-DF2 made the structures and vibrations, from starts that learned potentials proposed, and r²SCAN+rVV10, optB88-vdW and RPBE are single points on those structures. optB88-vdW is close kin to rev-vdW-DF2, so their agreement shows little. RPBE has no dispersion, so it binds large fragments too weakly, to the slab and to each other. A star marks what is adsorbed. Energies are electronic, with no zero-point energy unless they say so. PET-MAD ran with D3 dispersion. The slab is Rh120, with its lowest 60 atoms held, in a cell of 1.78 nm² by 27.5 Å, with a dipole correction. Its k-mesh is 2×2 shifted for structures and 2×2 shifted for energies, which are extrapolated from a Gaussian smearing of 0.2 eV. Each energy had a search for lower electronic states. rev-vdW-DF2's also tested for a magnet, and the other methods have spin only where it found one. Each layer is the lowest that was found with every copy whole and touching the slab, and with no atom of the slab over about 1.8 Å from its site. It has to repeat with the cell, so an order that doesn't fit is missed. Copies may not come within bonding distance, of about 1.25 single bonds, except by metal, Si or B atoms, or as bare P. Nothing here tests a layer against breaking up, or against a compound of the film. The cell holds only a few copies, and some counts can't pack evenly in it. So where the binding jumps, and by how much, depends on the cell as well as on the ligand. ", "known_errors": ["Against 9 binding energies of H, O and small molecules on Ru, Rh and Ir, derived from measurements, the mean absolute error was 0.33 eV (29% of the mean size) in rev-vdW-DF2, 0.49 (43%) in r²SCAN+rVV10, 0.33 (29%) in optB88-vdW and 0.29 (25%) in RPBE. In rev-vdW-DF2, all of them were too strong. RPBE's error is mostly that of NH₃ and two alkanes, which it binds too weakly or not at all. In rev-vdW-DF2, 7 differences between them of over 0.2 eV (0.61 on average) were 25% off, and 100% had the right sign. So rev-vdW-DF2 missed our pass mark (0.2 eV and 25%, with differences under 50% off and 85% right in sign). Trends between faces are barely tested. No measured case had a halogen, a precursor or a large ligand, or was on Mo or a compound.", "Against the 7 densest layers seen in vacuum on Ru and Rh, the mean absolute error was 0.10 of a layer (17% of the mean size) in rev-vdW-DF2, 0.14 (23%) in r²SCAN+rVV10, 0.10 (17%) in optB88-vdW and 0.08 (14%) in RPBE. Ours end where one more molecule binds by under 30 kT, partly at assumed temperatures, and Cl's and Br's were 56% and 31% too dense in rev-vdW-DF2, though slow sticking may limit the measured ones. Against 2 measured falls of binding with coverage on Ru, the mean absolute error was 0.18 eV (41% of the mean size) in rev-vdW-DF2, 0.15 (34%) in r²SCAN+rVV10, 0.18 (40%) in optB88-vdW and 0.07 (16%) in RPBE. So rev-vdW-DF2 met our pass mark (20% in the layers, and 0.2 eV and 50% in the falls). No measured case was of a large ligand, or on Mo or a compound.", "For 42 random fragments and faces, a search twice as long from another seed differed by 0.010 eV a copy on average over 216 counts (4% of their mean change with coverage), and 0.24 at worst, where no atom of the slab had moved by over 0.8 Å. Where one had, it was 0.037 eV a copy on average over 69 counts (11% of their mean change with coverage), and 0.23 at worst.", "In 54 random cases with no spin in the narrower cells, VASP's r²SCAN+rVV10 gave the changes in a copy's mean energy with coverage within 0.011 eV of this program's on average (2.4% of their mean size), and 0.05 eV at worst."], "search": "At each count the learned potential PET-MAD began 48 to 112 relaxations, of ordered and random arrangements and of changes to the lowest. Another learned potential also ranked the lowest, with short anneals. DFT relaxed up to 5 of each count, and a lower one may exist.", "reaction": "cod(g) → cod*", "how_to_read": "A further copy's energy is the mean for those added since the row before. Structures have z from the clean slab's highest atom, and leave out H. Distances between copies leave out H.", "clean_face_in_rev-vdW-DF2": {"sides_Å": [[13.48, 0.0], [-2.7, 13.2]], "repeats_of_its_smallest_cell": 10, "work_function_eV": 5.14, "highest_atoms_Å": "Rh 2.42 10.12 -2.24; Rh 8.89 11.44 -2.24; Rh 2.96 7.48 -2.24; Rh 9.43 8.80 -2.24; Rh 3.50 4.84 -2.24; Rh 9.97 6.16 -2.24; Rh 4.04 2.20 -2.24; Rh 10.51 3.52 -2.24; Rh 1.88 12.76 -2.24; Rh 11.05 0.88 -2.24; Rh -2.16 10.57 -1.38; Rh 4.31 11.89 -1.38; Rh -1.62 7.93 -1.38; Rh 4.85 9.25 -1.38; Rh -1.08 5.28 -1.37; Rh 5.39 6.61 -1.38; Rh -0.54 2.64 -1.38; Rh 5.93 3.96 -1.38; Rh 0.00 0.00 -1.38; Rh 6.47 1.32 -1.38; Rh 0.26 9.68 -0.72; Rh 6.73 11.00 -0.72; Rh 0.80 7.04 -0.72; Rh 7.26 8.36 -0.72; Rh 1.33 4.40 -0.72; Rh 7.80 5.72 -0.72; Rh 1.87 1.76 -0.72; Rh 8.34 3.08 -0.72; Rh -0.28 12.32 -0.72; Rh 8.88 0.44 -0.72; Rh 2.10 11.43 0.00; Rh 8.56 12.75 0.00; Rh 2.64 8.79 0.00; Rh 9.10 10.11 0.00; Rh 3.18 6.15 0.00; Rh 9.64 7.47 0.00; Rh 3.71 3.51 0.00; Rh 10.18 4.83 0.00; Rh 4.25 0.87 0.00; Rh 10.72 2.19 0.00"}, "layers": [{"copies": 1, "per_nm²": 0.6, "each_further_copy_eV": {"rev-vdW-DF2": -2.71, "r²SCAN+rVV10": -3.14, "optB88-vdW": -2.67, "RPBE": -0.94, "range": "2.20 eV, 93% of their mean size (0.47 eV without RPBE)", "signs": "agree"}, "in_rev-vdW-DF2": {"copies_by_their_bonds": {"C to 1 Rh (×4)": 1}, "bonds_to_the_slab_Å": {"C–Rh": "2.17 to 2.18"}, "mean_bader_charge_e": -0.02, "work_function_eV": 4.51, "largest_move_of_a_slab_atom_Å": 0.11, "structure_Å": "C 9.20 9.69 2.21; C 10.40 10.34 1.86; C 10.93 11.69 2.25; C 10.03 12.74 2.91; C 8.81 13.25 2.18; C 7.55 12.60 2.04; C 7.09 11.25 2.54; C 8.08 10.23 3.09"}}, {"copies": 2, "per_nm²": 1.1, "each_further_copy_eV": {"rev-vdW-DF2": -2.68, "r²SCAN+rVV10": -3.1, "optB88-vdW": -2.66, "RPBE": -0.8, "range": "2.30 eV, 100% of their mean size (0.44 eV without RPBE)", "signs": "agree"}, "mean_of_all_copies_eV": {"rev-vdW-DF2": -2.69, "r²SCAN+rVV10": -3.12, "optB88-vdW": -2.67, "RPBE": -0.87}, "in_rev-vdW-DF2": {"copies_by_their_bonds": {"C to 1 Rh (×4)": 2}, "bonds_to_the_slab_Å": {"C–Rh": "2.16 to 2.18"}, "to_the_nearest_other_copy_Å": "3.99", "mean_bader_charge_e": -0.09, "work_function_eV": 4.1, "largest_move_of_a_slab_atom_Å": 0.11, "structure_Å": "C 4.33 0.46 2.22; C 5.55 1.07 1.85; C 6.12 2.41 2.24; C 5.25 3.49 2.89; C 4.02 4.02 2.17; C 2.75 3.41 2.05; C 2.26 2.07 2.57; C 3.24 1.03 3.11; C 9.16 9.67 2.20; C 10.38 10.30 1.86; C 10.93 11.65 2.27; C 10.02 12.69 2.94; C 8.82 13.23 2.19; C 7.56 12.60 2.04; C 7.07 11.26 2.53; C 8.05 10.21 3.08"}}, {"copies": 3, "per_nm²": 1.7, "each_further_copy_eV": {"rev-vdW-DF2": -2.16, "r²SCAN+rVV10": -2.61, "optB88-vdW": -2.09, "RPBE": 0.15, "range": "2.76 eV, 157% of their mean size (0.52 eV without RPBE)", "signs": "differ, but only by RPBE's"}, "mean_of_all_copies_eV": {"rev-vdW-DF2": -2.51, "r²SCAN+rVV10": -2.95, "optB88-vdW": -2.48, "RPBE": -0.53}, "in_rev-vdW-DF2": {"copies_by_their_bonds": {"C to 1 Rh (×4)": 2, "C to 1 Rh (×2); C to 2 Rh (×2)": 1}, "bonds_to_the_slab_Å": {"C–Rh": "2.15 to 2.46"}, "to_the_nearest_other_copy_Å": "3.63 to 3.68", "mean_bader_charge_e": -0.16, "work_function_eV": 3.78, "largest_move_of_a_slab_atom_Å": 0.32, "structure_Å": "C 10.00 4.48 2.26; C 11.31 4.90 1.94; C 12.04 6.16 2.32; C 11.23 7.29 2.96; C 10.10 7.93 2.17; C 8.75 7.53 2.08; C 8.08 6.28 2.58; C 8.95 5.15 3.13; C 2.56 8.33 2.21; C 3.82 8.90 1.90; C 4.42 10.21 2.33; C 3.56 11.32 2.95; C 2.39 11.90 2.19; C 1.09 11.34 2.04; C 0.55 10.02 2.52; C 1.47 8.94 3.08; C 9.90 11.66 1.76; C 10.44 12.94 1.45; C 10.42 14.14 2.36; C 9.04 14.44 2.96; C 7.92 14.04 2.02; C 7.31 12.74 2.05; C 7.69 11.63 3.00; C 9.21 11.38 3.08"}}, {"copies": 4, "per_nm²": 2.2, "each_further_copy_eV": {"rev-vdW-DF2": -2.05, "r²SCAN+rVV10": -2.46, "optB88-vdW": -2.01, "RPBE": 0.47, "range": "2.93 eV, 168% of their mean size (0.45 eV without RPBE)", "signs": "differ, but only by RPBE's"}, "mean_of_all_copies_eV": {"rev-vdW-DF2": -2.4, "r²SCAN+rVV10": -2.83, "optB88-vdW": -2.36, "RPBE": -0.28}, "in_rev-vdW-DF2": {"copies_by_their_bonds": {"C to 1 Rh (×4)": 3, "C to 1 Rh (×2); C to 2 Rh (×2)": 1}, "bonds_to_the_slab_Å": {"C–Rh": "2.11 to 2.52"}, "to_the_nearest_other_copy_Å": "3.51 to 3.62", "mean_bader_charge_e": -0.22, "work_function_eV": 3.63, "largest_move_of_a_slab_atom_Å": 0.36, "structure_Å": "C 10.67 6.56 1.96; C 11.33 7.76 1.58; C 11.38 9.06 2.33; C 10.07 9.64 2.92; C 8.85 9.48 2.04; C 8.33 8.12 1.80; C 8.37 7.02 2.86; C 9.77 6.50 3.18; C 4.44 5.08 1.80; C 4.93 6.39 1.55; C 4.80 7.57 2.49; C 3.39 7.77 3.06; C 2.33 7.35 2.06; C 1.79 6.03 2.03; C 2.20 4.92 2.98; C 3.72 4.73 3.09; C 1.71 11.05 2.24; C 3.06 11.37 1.99; C 3.84 12.59 2.41; C 3.10 13.80 2.99; C 2.03 14.50 2.17; C 0.65 14.18 2.06; C -0.09 12.96 2.54; C 0.71 11.78 3.11; C 9.48 13.44 1.81; C 9.81 14.83 1.45; C 9.97 15.94 2.49; C 8.66 16.39 3.15; C 7.49 16.22 2.20; C 6.86 14.96 2.03; C 7.14 13.70 2.82; C 8.59 13.25 3.02"}}, {"copies": 5, "per_nm²": 2.8, "each_further_copy_eV": {"rev-vdW-DF2": -0.48, "r²SCAN+rVV10": -0.56, "optB88-vdW": -0.84, "RPBE": 0.49, "range": "1.33 eV, 224% of their mean size (0.36 eV without RPBE)", "signs": "differ, but only by RPBE's"}, "mean_of_all_copies_eV": {"rev-vdW-DF2": -2.02, "r²SCAN+rVV10": -2.37, "optB88-vdW": -2.06, "RPBE": -0.12}, "in_rev-vdW-DF2": {"copies_by_their_bonds": {"C to 1 Rh (×2)": 2, "C to 1 Rh; C to 2 Rh; H to 1 Rh": 1, "C to 1 Rh (×4)": 1, "C to 1 Rh (×2); C to 2 Rh (×2)": 1}, "bonds_to_the_slab_Å": {"C–Rh": "2.11 to 2.42", "H–Rh": "1.96"}, "to_the_nearest_other_copy_Å": "3.52 to 3.69", "mean_bader_charge_e": -0.16, "work_function_eV": 3.85, "largest_move_of_a_slab_atom_Å": 0.31, "structure_Å": "C 5.95 2.44 4.52; C 4.65 2.27 4.85; C 3.47 3.09 4.41; C 2.85 2.65 3.05; C 3.96 2.55 2.02; C 4.90 3.62 1.88; C 6.36 3.38 2.14; C 6.57 3.52 3.67; C 2.62 10.91 4.97; C 1.30 11.18 4.93; C 0.62 12.28 4.16; C 0.23 11.87 2.71; C 1.43 11.19 2.11; C 2.68 11.88 2.07; C 3.90 11.34 2.74; C 3.75 11.64 4.27; C 3.70 6.86 4.88; C 2.39 6.56 4.91; C 1.31 7.16 4.04; C 1.16 6.42 2.68; C 2.54 6.22 2.11; C 3.35 7.37 1.84; C 4.67 7.53 2.55; C 4.40 7.91 4.04; C 11.08 -0.80 2.28; C 12.41 -0.45 1.93; C 13.20 0.77 2.30; C 12.48 1.98 2.89; C 11.34 2.65 2.14; C 9.96 2.30 2.11; C 9.28 1.08 2.67; C 10.14 -0.07 3.21; C 8.36 7.48 2.04; C 8.98 8.77 2.01; C 10.11 9.14 2.96; C 11.48 8.83 2.33; C 11.47 7.62 1.43; C 10.93 6.34 1.74; C 10.24 6.06 3.06; C 8.73 6.38 3.01"}}, {"copies": 6, "per_nm²": 3.4, "each_further_copy_eV": {"rev-vdW-DF2": 1.19, "r²SCAN+rVV10": 1.01, "optB88-vdW": 0.96, "RPBE": 3.63, "range": "2.67 eV, 157% of their mean size (0.23 eV without RPBE)", "signs": "agree"}, "mean_of_all_copies_eV": {"rev-vdW-DF2": -1.48, "r²SCAN+rVV10": -1.81, "optB88-vdW": -1.55, "RPBE": 0.5}, "in_rev-vdW-DF2": {"copies_by_their_bonds": {"C to 1 Rh (×2)": 3, "C to 1 Rh; C to 2 Rh; H to 1 Rh": 1, "C to 1 Rh (×4)": 1, "C to 1 Rh; C to 2 Rh": 1}, "bonds_to_the_slab_Å": {"C–Rh": "2.11 to 2.52", "H–Rh": "1.90"}, "to_the_nearest_other_copy_Å": "3.03 to 3.41", "mean_bader_charge_e": -0.15, "work_function_eV": 3.91, "largest_move_of_a_slab_atom_Å": 0.35, "structure_Å": "C 10.71 10.61 4.18; C 9.41 10.60 4.53; C 8.41 11.71 4.35; C 7.67 11.60 2.99; C 8.71 11.47 1.88; C 9.84 12.34 1.82; C 11.22 11.77 1.99; C 11.50 11.70 3.51; C 11.12 3.21 5.03; C 12.42 3.19 4.69; C 13.14 2.19 3.81; C 13.09 2.49 2.29; C 11.66 2.84 1.94; C 10.58 1.97 2.24; C 9.47 2.42 3.15; C 9.99 2.28 4.62; C 3.08 10.51 4.99; C 4.36 10.40 4.58; C 4.94 9.31 3.74; C 4.85 9.51 2.21; C 3.41 9.77 1.84; C 2.33 8.97 2.32; C 1.31 9.52 3.28; C 1.91 9.58 4.73; C 4.58 4.89 4.85; C 3.24 4.92 4.97; C 2.29 5.89 4.35; C 1.81 5.53 2.92; C 3.01 5.26 2.04; C 4.10 6.17 2.04; C 5.48 5.80 2.50; C 5.51 5.81 4.07; C 6.21 1.11 1.46; C 5.43 2.27 1.68; C 4.78 2.48 3.03; C 3.34 1.94 3.12; C 3.07 0.86 2.12; C 3.89 -0.30 2.09; C 5.04 -0.43 3.07; C 6.38 0.05 2.50; C 10.01 6.88 5.00; C 11.27 7.31 4.78; C 12.17 6.86 3.66; C 11.97 7.61 2.30; C 10.50 7.65 2.00; C 9.78 6.41 1.92; C 8.65 6.18 2.89; C 9.28 5.80 4.25"}}], "denser_layers": "The search stopped once further copies bound over 3.5 eV more weakly than a lone one on PET-MAD. Beyond 5 in the cell further copies are unbound against cod(g) in every method, so those rows are forced packings. A real layer may saturate well before that.", "whether_the_methods_agree_on_further_copies": {"margin_eV": 0.05, "on_each_member's_sign": {"agree": 3, "disagree": 3}, "on_each_pair's_order": {"agree": 13, "disagree": 0, "too_close_to_tell": 2}}, "run_times": ["a search for a fragment's layers with the learned potential PET-MAD (260 atoms): 8,154 s on 16 vCPUs (Intel Xeon).", "anneals by molecular dynamics, and relaxations with a learned potential, and not DFT, 6 runs (140 to 240 atoms): 115 to 158 s each on one shared H100.", "relaxations with a learned potential, and not DFT, 6 runs (140 to 240 atoms): 2 to 4 s each on one shared H100.", "rev-vdW-DF2 relaxation of a slab in our DFT code, 27 runs (120 to 240 atoms): 124 to 4,310 s each on 16 vCPUs (AMD EPYC, Intel Xeon).", "rev-vdW-DF2 single point on a slab in our DFT code, with a search for lower electronic states, 8 runs (120 to 240 atoms): 92 to 1,185 s each on 16 vCPUs (AMD EPYC, Intel Xeon).", "r²SCAN+rVV10 single point on a slab in our DFT code, with a search for lower electronic states, 7 runs (120 to 240 atoms): 231 to 1,060 s each on 16 vCPUs (AMD EPYC, Intel Xeon).", "optB88-vdW single point on a slab in our DFT code, with a search for lower electronic states, 7 runs (120 to 240 atoms): 107 to 372 s each on 16 vCPUs (AMD EPYC, Intel Xeon).", "RPBE single point on a slab in our DFT code, with a search for lower electronic states, 7 runs (120 to 240 atoms): 76 to 319 s each on 16 vCPUs (AMD EPYC, Intel Xeon)."]}